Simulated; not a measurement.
{"formula": "Zn2In2O5", "space_group": "R3m", "property": "electronic permittivity and Born charges", "method": {"name": "HSE06 perturbation theory, with the ions held, on the structure from r²SCAN", "program": "dft", "known_error": "In our tests of HSE06 on 19 crystals without moments, the electronic permittivity was typically 2% from the measured one, and at worst 35% too low."}, "notes": ["Those differ slightly, which adds to the error of any difference between the runs, and can by itself fail a check.", "The indices and the reflectance, at normal incidence, hold well below the gap and above the vibrations, and the polarisability is by Clausius and Mossotti's relation. A single permittivity is a mean over directions, and the single index and the reflectance follow from the mean electronic permittivity. The principal indices are listed lowest first, and the birefringence is their spread.", "Tensors have x along a and y in the plane of a and b, and a Born tensor is that of the atom at its site's listed position, with a row for each direction of the field. An element's sites are numbered in the structure's order.", "The structure's stability wasn't tested in HSE06.", "The remaining notes are on the crystal's structure and ground state.", "The gap of an oxide of Zn, Cd, In or tetravalent Sn in r²SCAN is often half the real one."], "caution": "Some of these results are doubtful; see the notes after them.", "structure": {"cell": {"a": 3.433, "c": 34.108}, "sites": [["Zn", "3a", 0, 0, 0], ["Zn", "3a", 0, 0, 0.1592], ["In", "3a", 0, 0, 0.4132], ["In", "3a", 0, 0, 0.5793], ["O", "3a", 0, 0, 0.0805], ["O", "3a", 0, 0, 0.2165], ["O", "3a", 0, 0, 0.3495], ["O", "3a", 0, 0, 0.4772], ["O", "3a", 0, 0, 0.9429]], "relaxed_in": "r²SCAN", "starting_structure": "a calculated one from the Alexandria database"}, "values": {"electronic_permittivity": 3.96, "refractive_index": 1.99, "principal_refractive_indices": [1.966, 2.003, 2.003], "birefringence": 0.037, "reflectance_below_the_gap": 0.11, "electronic_polarisability_Å3_per_formula_unit": 13.8, "electronic_permittivity_tensor": [[4.01, 0, 0], [0, 4.01, 0], [0, 0, 3.87]], "born_charges_e": [{"site": "Zn1", "mean": 2.2, "tensor": [[2.11, 0, 0], [0, 2.11, 0], [0, 0, 2.37]]}, {"site": "Zn2", "mean": 2.19, "tensor": [[2.11, 0, 0], [0, 2.11, 0], [0, 0, 2.36]]}, {"site": "In1", "mean": 3.04, "tensor": [[2.92, 0, 0], [0, 2.92, 0], [0, 0, 3.28]]}, {"site": "In2", "mean": 3.28, "tensor": [[3.65, 0, 0], [0, 3.65, 0], [0, 0, 2.55]]}, {"site": "O1", "mean": -2.12, "tensor": [[-2.3, 0, 0], [0, -2.3, 0], [0, 0, -1.78]]}, {"site": "O2", "mean": -2.16, "tensor": [[-2.11, 0, 0], [0, -2.11, 0], [0, 0, -2.25]]}, {"site": "O3", "mean": -2.13, "tensor": [[-2.14, 0, 0], [0, -2.14, 0], [0, 0, -2.11]]}, {"site": "O4", "mean": -2.13, "tensor": [[-2.12, 0, 0], [0, -2.12, 0], [0, 0, -2.15]]}, {"site": "O5", "mean": -2.17, "tensor": [[-2.12, 0, 0], [0, -2.12, 0], [0, 0, -2.27]]}]}, "measured": ["Measured on Zn2In2O5 (phase not stated): refractive index 2.4 (film, approximate value)."], "ground_state": {"method": "r²SCAN", "program": "dft", "energy_above_hull_meV_per_atom": 94, "magnetic_order": "none"}, "notes_on_the_results": {"notes": ["The field's k-mesh was a little too coarse. So HSE06's response is corrected by two thirds of the change that r²SCAN shows from that mesh to a converged one, since HSE06's electronic permittivity changed by about that share in our tests. Uncorrected, the mean electronic permittivity is 3.92.", "Where the gap without exact exchange is narrow or closed, as it is here, HSE06's electronic permittivity can be far off."]}, "run_times": {"this_property": ["HSE06 single point (9 atoms, 100 k-points): 20 s on 16 vCPUs (AMD EPYC).", "HSE06 DFPT permittivity and Born charges with their ground state (9 atoms, 100 k-points): 9.3 min on 16 vCPUs (AMD EPYC).", "r²SCAN DFPT permittivity and Born charges with their ground state (9 atoms, 100 k-points): 2.3 min on 4 vCPUs (AMD EPYC).", "r²SCAN DFPT permittivity and Born charges with their ground state (9 atoms, 200 k-points, further k-points of its own for the field's response): 96 s on 4 vCPUs (AMD EPYC 9R45).", "Together these used 2.8 vCPU-hours."]}}